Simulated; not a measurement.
{"formula": "Hf3O3N2", "space_group": "Cmcm", "property": "point defect", "of": {"defect": "Cl on O's site", "site": ["O", "8f", 0, 0.0436, 0.116]}, "method": {"name": "r²SCAN supercell at one k-point, searched from several starting structures in PBEsol, relaxed in VASP, given its energies by single points in our DFT code, corrected for its size, and set against HSE06's band edges", "program": "VASP 6.6.1 for the supercells' structures, with our DFT code for their energies, our DFT code for the band edges and the permittivity, and pydefect 0.10.1 for the correction", "known_error": "Twenty donors' levels were 0.15 eV from measured ones on average, but the seven deeper than 0.1 eV were 0.4 off and the worst 1.4; formation energies were 0.5 eV off for Schottky and Frenkel pairs, nearly all in halides, and a like calculation of neutral oxygen vacancies was 0.8 eV off. All those tests but the oxygen vacancies' had VASP's energies for the supercells, and not our DFT code's. The cells weren't relaxed again in our DFT code, which would usually change the energies only slightly. A capture's relaxation and emission peak are more sensitive to that."}, "notes": ["The remaining notes are on the crystal's structure and ground state.", "The gap in r²SCAN is typically 20 to 30% too narrow, by our tests."], "caution": "Some of these results are doubtful; see the notes after them.", "structure": {"cell": {"a": 4.031, "b": 10.51, "c": 10.535}, "sites": [["Hf", "4c", 0, 0.1918, 0.25], ["Hf", "8f", 0, 0.1438, 0.5571], ["O", "4c", 0, 0.7519, 0.25], ["O", "8f", 0, 0.0436, 0.116], ["N", "8f", 0, 0.3008, 0.0789]], "relaxed_in": "r²SCAN", "starting_structure": "a calculated one from the Materials Project"}, "values": {"host_band_gap_eV": 4.58, "stable_charges": [1, 0, -1], "transition_levels": [{"charges": "+1/0", "above_valence_band_eV": 3.52, "below_conduction_band_eV": 1.06}, {"charges": "0/-1", "above_valence_band_eV": 3.7, "below_conduction_band_eV": 0.87}], "formation_energy_with_fermi_level_at_valence_band_top_eV": {"+1": -0.97, "0": 2.54, "-1": 6.25}, "formation_energy_with_fermi_level_in_mid_gap_eV": 1.31, "growth_for_these_energies": {"favours_the_defect": "most", "chemical_potentials_from_elements_at_0_K_eV": {"Cl": -2.56, "O": -4.68}, "in_equilibrium_with": ["the phases into which the crystal would decompose, in its place", "solid Hf₂ON₂ from the Materials Project", "solid HfN from OQMD", "solid HfNCl from the Materials Project"]}, "unpaired_electrons": {"+1": 0, "0": 1, "-1": 0}, "capture_of_a_carrier": {"charge_before": 0, "captures": "hole", "zero_phonon_line_eV": 3.52, "relaxation_energy_eV": 1.02, "mean_phonon_energy_meV": 45, "huang_rhys_factor": 22.7, "classical_barrier_to_nonradiative_capture_eV": 1.52, "emission_peak_if_radiative_eV": 2.5, "emission_width_at_300_K_eV": 0.6}}, "ground_state": {"method": "r²SCAN", "program": "our DFT code", "energy_above_hull_meV_per_atom": 25, "magnetic_order": "none"}, "notes_on_the_results": {"notes": ["Charges from +1 to −1 were calculated, in a supercell of 80 atoms whose images lie 10.5 Å apart. There, at one mean-value k-point, away from Γ, VASP relaxed 15 defect structures with PBEsol, and then, with r²SCAN, the best at each charge that the defect held. A relaxation stops, often at its first step in the second functional, once it is predicted to gain under 4 meV more in the first or 8 meV in the second, and that gain is counted. One that runs out of steps may have up to 50 meV left. The size correction (after Kumagai and Oba) uses a static permittivity of 12 to 22 by axis. Of two sites it is on the one that is lowest at a charge of +1, by 0.89 eV in PBEsol. Its other charges were started only there, and on another site its levels may differ.", "Aligned by the mean electrostatic potential, HSE06's valence-band top lies 0.48 eV below r²SCAN's, and its conduction-band bottom 0.32 eV above r²SCAN's, whose gap is 3.77 eV with the supercell's settings. These values leave out spin–orbit coupling, which hardly changes the ground state's gap. Unless it is said below, a deep level stays put while those edges move, so its depth changes by that edge's shift.", "The formation energies and levels are from single points in our DFT code with r²SCAN, at the same k-point, on the structures that VASP relaxed: the perfect cell's and the defect's at charges of +1, 0 and −1. The elements' energies are our DFT code's too, as the chemical potentials are. The structures, the spins, the orbitals that decide which states count and the relaxation that follows a capture are VASP's. So are r²SCAN's own gap and band edges above.", "At a charge of +1, it has 3 Hf at 2.49 to 2.72 Å, 2 N at 2.83 to 2.96 Å and 3 O at 2.84 to 2.93 Å, where O had 3 Hf at 2.06 to 2.11 Å, 2 O at 2.61 to 2.82 Å and 1 N at 2.73 Å, and lies 1.0 Å off the site. At a charge of 0, with one unpaired electron and 68% of the atoms' spin on three Hf, it has 3 Hf at 2.52 to 2.87 Å, 1 N at 2.74 Å and 3 O at 2.81 to 2.92 Å, where O had 3 Hf at 2.06 to 2.11 Å and 1 O at 2.82 Å, and lies 1.4 Å off the site. At a charge of −1, it has 2 Hf at 2.50 to 2.58 Å, 1 N at 2.70 Å and 3 O at 2.77 to 2.87 Å, where O had 3 Hf at 2.06 to 2.11 Å and 1 O at 2.82 Å (of which 1 Hf is now 3.06 Å away), and lies 1.6 Å off the site.", "These energies put the crystal 7 meV per atom above its competing phases of other formulas, which is within the functional's error, so it is taken as level with them, which narrows the chemical potentials' range or fixes them.", "At a charge of 0 the defect can capture a hole from the valence-band top, which frees 3.52 eV. The atoms then move, by 3.9 amu^½ Å in mass-weighted distance, and give 1.02 eV to phonons, so the emission peaks at 2.50 eV. Of that relaxation, 0.28 eV is the correction for the cell's size, mostly for the ions' polarisation beyond it. The motion and its forces are only those within the cell. By the forces that set off that motion, the phonons' mean energy is 45 meV, and so the Huang–Rhys factor is 23. That makes the band 0.51 eV wide at half its height in the cold, and 0.60 eV at 300 K. The two states' parabolas cross 1.5 eV up, which is the classical barrier to capture without light. Any error in HSE06's gap passes into these energies. Stiff modes rule the phonons' mean energy, so the Huang–Rhys factor is a lower bound. In our tests in GaN, this method's emission peaks were 0.15 to 0.9 eV too low.", "Cl₂, N₂ and O₂ are taken as no richer than at 1000 K and 1 bar, and all else is at 0 K. With the Fermi level less than 0.97 eV above the valence-band top its energy is below zero, so it would form until it had pushed the Fermi level back. The supercell's shape and volume were held, and the strain around this Cl reaches its images, so the formation energies may be too high or too low.", "The charge 0 is stable by only 0.09 eV, which is within this method's error, so it may not be stable at all. Only the nearest neighbours are listed, so longer bonds may be left out. HSE06 often makes so wide a gap too narrow, by a few tenths of an eV or, in the widest, by over 2 eV, so levels may lie further from one edge or both than is given, and one just inside the true gap may be missed. The edges' error also passes into the formation energies of charged states, and of those with a shallow or localised carrier.", "The remaining notes are on the crystal's structure and ground state.", "The crystal lies 25 meV per atom above another structure of this formula, one from our own calculations in space group Cmc2_1."]}, "run_times": {"this_property": ["Our DFT code, r²SCAN single point, 5 runs: from 7 s (16 atoms, 48 k-points) to 2.0 min (80 atoms, 1 k-point, spin-polarised) on 4 vCPUs (Intel Xeon), summing to 4.6 min.", "Our DFT code, HSE06 single point with band energies (16 atoms, 24 k-points, bands at 3 k-points): 56 s on 16 vCPUs (Intel Xeon).", "Our DFT code, r²SCAN single point with band energies (16 atoms, 96 k-points, bands at 4 k-points): 12 s on 4 vCPUs (Intel Xeon 6975P-C).", "Our DFT code, r²SCAN DFPT Γ-point phonons, permittivity and Born charges with their ground state (16 atoms, 48 k-points, further k-points of its own for the field's response): 60 s on 16 vCPUs (AMD EPYC).", "pydefect, finite-size charge corrections, 16 runs: 1 to 2 s each on 4 vCPUs (AMD EPYC), summing to 30 s.", "Its runs, timed or not, include those on the perfect crystal, and any on an element, but not those behind its hull of competing phases."]}}